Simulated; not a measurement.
{"formula": "Cs3Cr2H9", "space_group": "P6_3/mmc", "property": "refractive index and optical absorption", "method": {"name": "r²SCAN by independent particles, moved to HSE06's gap, without excitons, local fields, phonons or spin–orbit coupling", "program": "dft", "known_error": "We have no test on magnets, and in our tests on 54 other crystals with direct gaps over 1.2 eV, it missed the refractive index measured below the gap by 3% on average."}, "notes": ["In a magnet one shift for all transitions is crude, and those within an ion's own shell, which colour many such crystals, are missing.", "HSE06 can open a false gap in a magnetic chalcogenide, pnictide or intermetallic compound of V, Cr, Fe, Co or Ni that is really a metal, or make a real gap far too wide: in one of our tests three times the measured one.", "The onsets share the error of HSE06's gap. In our tests on 44 magnetic insulators of 3d metals, HSE06 missed the measured gap, mostly an edge of absorption, by 0.7 eV on average, and was usually too wide.", "The remaining notes are on the crystal's structure and ground state.", "r²SCAN can choose the wrong magnetic order, or give one to a crystal that really has none."], "caution": "The crystal's structure or ground state is in some doubt; see the notes after the results.", "values": {"refractive_index_at_long_wavelengths": 1.69, "electronic_permittivity": 2.85, "refractive_index_at_589_nm": 1.72, "refractive_index_at_589_nm_by_polarisation": {"across c": 1.69, "along c": 1.8}, "birefringence_at_long_wavelengths": 0.095, "birefringence_at_589_nm": 0.112, "abbe_number": 28, "onset_of_direct_absorption_at_1_per_μm_eV": 4.77, "onset_above_band_gap_eV": 0.01, "onset_of_direct_absorption_at_10_per_μm_eV": 4.83, "direct_absorption_at_589_nm_per_μm": 0, "efficiency_of_an_ideal_solar_cell_0.5_μm_thick_by_direct_absorption_percent": 0.0}, "structure": {"cell": {"a": 6.375, "c": 15.2}, "sites": [["Cs", "2b", 0, 0, 0.25], ["Cs", "4f", "1/3", "2/3", 0.0795], ["Cr", "4f", "1/3", "2/3", 0.669], ["H", "6h", 0.5457, 0.0914, 0.25], ["H", "12k", 0.207, 0.414, 0.6062]], "relaxed_in": "r²SCAN", "starting_structure": "a calculated one from the Alexandria database"}, "ground_state": {"method": "r²SCAN", "program": "dft", "energy_above_hull_meV_per_atom": 0, "magnetic_order": "antiferromagnetic"}, "notes_on_the_results": {"notes": ["Every transition is moved up by 1.46 eV, which makes the least direct gap 4.77 eV, as in HSE06. That is also its band gap, to within 0.02 eV.", "The transition across r²SCAN's least direct gap, at M, is weak: its Kane energy 2|p|²/m is 0.22 eV, as a mean over polarisations (0.00 across c and 0.67 along c). That is summed over the 3 transitions within about 0.03 eV of the lowest. The first transition at that point whose mean Kane energy is 1 eV or more lies 1.24 eV higher. But absorption is strong just above that gap, so the transition across the least direct gap doesn't describe the edge.", "Some polarisation reaches 1 per μm at 4.77 eV, and at 4.86 eV all of them do, a spread of 0.09 eV. By axis, it is first reached at 4.86 eV across c and 4.77 eV along c.", "Up to 12 eV, the mean ε₂, smoothed by 0.1 eV, has peaks of 1.9 at 5.4 eV, 2.9 at 6.3 eV, 3.6 at 7.4 eV and 2.2 at 9.4 eV.", "The remaining notes are on the crystal's structure and ground state.", "Without a U, the gap in r²SCAN of a compound with moments on an open d shell can be several times too narrow."]}, "run_times": {"this_property": ["HSE06 single point with band energies (28 atoms, 18 k-points, bands at 3 k-points, spin-polarised): 61 s on 16 vCPUs (Intel Xeon).", "r²SCAN single point with independent-particle optics (28 atoms, 108 k-points, 188 bands, k·p interpolation between the k-points, spin-polarised): 60 s on 16 vCPUs (AMD EPYC).", "r²SCAN single point with independent-particle optics (28 atoms, 108 k-points, 1 k-point for the optics, 70 empty bands, spin-polarised): 56 s on 16 vCPUs (Intel Xeon).", "Together these used 47 vCPU-minutes."]}}